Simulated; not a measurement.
{"step": "cyclo[CH(SiCl)CHCHCHCH]* → cyclo[CH(Si)CHCHCHCH]* + Cl*", "face": "C49-TiSi₂(021)", "about": "Part of a network of reactions for the thermal atomic layer deposition of TiSi2 on itself. The slab was cut from the crystal at rev-vdW-DF2's lattice (a = 3.537, b = 13.585, c = 3.572 Å), and is 8.6 Å thick, with its lowest 56% of atoms held and Si outermost. In rev-vdW-DF2 it had the lowest surface energy, by only 0.1%, of 34 endings of 9 low-index faces that aren't polar, each in its smallest cell, at chemical potentials midway between those of the film's equilibria with its two neighbouring solids. In rev-vdW-DF2's tests of this slab with Cl, CO and an adatom, a finer k-mesh than the energies' moved an energy of adsorption by up to 0.010 eV (0.7%), a wider cell (where the site was the same) by 0.01 eV (0.8%), and more held layers by 0.04 eV (3.3%), where the percentages are of those energies' mean size. By rev-vdW-DF2's static energies this ending would take up more Si even at the film's Si-poor limit, so a lone fragment here binds to a face that would probably be partly covered. The solid TiSi2 of a cycle's reactions is the usual form, against which this one's static energy is -0.015 eV an atom in rev-vdW-DF2. The film is taken to be this form of the crystal, though it may grow in another, or be amorphous.", "method": "Plane-wave PAW DFT in our DFT code. rev-vdW-DF2 made the structures and vibrations, from starts that learned potentials proposed, and r²SCAN+rVV10, optB88-vdW and RPBE are single points on those structures. optB88-vdW is close kin to rev-vdW-DF2, so their agreement shows little, and RPBE has no dispersion, so it binds large fragments too weakly. A star marks what is adsorbed. Each fragment is alone in its cell on a clean face, where a film that grows is crowded and rough. Energies are electronic, with no zero-point energy unless they say so. The slab is Ti30Si60, with its lowest 50 atoms held, in a cell of 1.36 nm² by 25 Å, with a dipole correction. Its k-mesh is 2×2 shifted for structures and 3×3 for energies, which are extrapolated from a Gaussian smearing of 0.2 eV. Each energy had a search for lower electronic states. rev-vdW-DF2's also tested for a magnet, and the other methods have spin only where it found one. Wavenumbers are with the slab held still, so by the reduced mass the stretch of a bond to one of its atoms is too low, by up to about half where that atom is much the lighter. Reactants and products are each at their lowest found, and apart, from runs that aren't among those timed here. Atoms count as bonded within 1.22 times the sum of their covalent radii plus 0.1 Å, and hollows of different stacking aren't told apart.", "search": "The learned potential PET-MAD began 18 scans and 40 guesses with the bonds half made, and refined the lowest, which it also tried at 24 other places. Another learned potential climbed from 32 copies of the lowest tops. DFT tried 4 of the lowest paths, and a lower one may exist. Moves between sites and conformers are taken to be faster than the step. One calculator jumped between all these structures, which is the likely cause of any warning on its trajectory's energy.", "known_errors": ["Against 15 barriers of small molecules on Ru, Rh, Ir and NiAl, derived from measurements (three are those of functionals that match molecular beams, one of them RPBE), the mean absolute error was 0.41 eV (46% of the mean size) in rev-vdW-DF2, 0.50 (55%) in r²SCAN+rVV10, 0.35 (39%) in optB88-vdW and 0.16 (18%) in RPBE. On average rev-vdW-DF2 put the 7 from the gas 0.56 eV (77%) too low, the 5 splittings on the surface 0.29 eV (31%) too low and the 3 recombinations 0.28 eV (22%) too high. In rev-vdW-DF2, 29 differences between them of over 0.2 eV (0.87 on average) were 58% off, and 86% had the right sign. So rev-vdW-DF2 missed our pass mark (0.2 eV and 25%, with differences under 50% off and 85% right in sign). RPBE met it. Trends between faces are barely tested. No measured case had a halogen, a precursor or a large ligand, or was on Mo or a silicide.", "A random 162 steps were searched again on PET-MAD alone, about three times as hard and from another seed. In rev-vdW-DF2 its top was over 0.1 eV lower (about 14% of a typical barrier) in 24, and that much higher in 11. Only 10 of the lower ones were converged saddles that lead to the products, and those were at most 0.5 eV lower.", "As a test of the program alone, VASP made r²SCAN+rVV10 single points on the same structures for 1099 steps of smaller fragments without spin. Its barriers differed from our DFT code's by a mean 0.004 eV (0.6% of their mean size), and by at most 0.03."], "outcome": "The top is a saddle that was converged on DFT's forces, with a negative curvature along its mode. DFT relaxations from its two sides gave the structures before and after it. Those could stop at 0.05 eV/Å, so either may be a shelf and no true minimum.", "top_above_the_reactants_eV": {"rev-vdW-DF2": 0.59, "r²SCAN+rVV10": 0.7, "optB88-vdW": 0.65, "RPBE": 0.73, "range": "0.14 eV, 21% of their mean size (0.11 eV without RPBE)"}, "reaction_energy_eV": {"rev-vdW-DF2": -0.35, "r²SCAN+rVV10": -0.24, "optB88-vdW": -0.3, "RPBE": -0.44, "range": "0.20 eV, 60% of their mean size (0.11 eV without RPBE)", "signs": "agree"}, "rates": {"about": "By transition-state theory, at kT/h over the highest in free energy of the top and the two sides, with no tunnelling, diffusion or count of equivalent paths. Where two fragments meet, a constant is per site, and is to be multiplied by both coverages. The adsorbate's atoms vibrate harmonically on a rigid slab, with imaginary modes and those under 50 cm⁻¹ raised to that, which understates the entropy of what is loosely bound.", "°C": [200, 300, 400], "forward": {"rev-vdW-DF2_zero_point_change_to_the_top_eV": -0.02, "rev-vdW-DF2_prefactor_over_the_top_at_300_°C_per_s": "1.9e+12", "log10_rate_constant_per_s": {"rev-vdW-DF2": [6.1, 7.2, 8.0], "r²SCAN+rVV10": [5.0, 6.3, 7.2], "optB88-vdW": [5.5, 6.7, 7.6], "RPBE": [4.6, 6.0, 6.9], "range": [1.5, 1.2, 1.1], "range_without_RPBE": [1.1, 0.9, 0.8]}}, "backward": {"rev-vdW-DF2_zero_point_change_to_the_top_eV": 0.0, "rev-vdW-DF2_prefactor_over_the_top_at_300_°C_per_s": "6.7e+10", "log10_rate_constant_per_s": {"rev-vdW-DF2": [0.8, 2.5, 3.7], "r²SCAN+rVV10": [0.9, 2.6, 3.8], "optB88-vdW": [0.8, 2.5, 3.7], "RPBE": [-1.6, 0.5, 2.0], "range": [2.5, 2.1, 1.8], "range_without_RPBE": [0.1, 0.1, 0.1]}}}, "in_rev-vdW-DF2": {"apart": {"cyclo[CH(SiCl)CHCHCHCH]*": "Si to 2 Si and 1 Ti; C to 1 Si (×2)", "Cl*": "Cl to 1 Si and 1 Ti", "cyclo[CH(Si)CHCHCHCH]*": "Si to 4 Si and 2 Ti"}, "along_the_path": {"before": {"eV_against_the_top_on_the_structures_mesh": -0.57, "parting_Cl1–Si2_Å": 2.11, "bonded": "Si to 2 Si and 1 Ti; C to 1 Si (×2)"}, "top": {"eV_against_the_top_on_the_structures_mesh": 0.0, "parting_Cl1–Si2_Å": 2.57, "bonded": "Cl to 1 Si; Si to 3 Si and 1 Ti; C to 1 Si (×2)"}, "after": {"eV_against_the_top_on_the_structures_mesh": -0.27, "parting_Cl1–Si2_Å": 3.56, "bonded": "Cl to 1 Si and 1 Ti; Si to 3 Si and 1 Ti; C to 1 Si (×2)"}}, "at_the_top": {"bonds_to_the_slab_Å": {"Cl1–Si(s)": [2.25], "Si2–Si(s)": [2.31, 2.63, 2.87], "Si2–Ti(s)": [2.44], "C5–Si(s)": [2.02], "C11–Si(s)": [2.0]}, "own_bonds_Å": {"Cl1–Si2": 2.57, "Si2–C3": 1.89, "C3–C5": 1.54, "C5–C7": 1.49, "C7–C9": 1.35, "C3–C11": 1.56, "C9–C11": 1.5}, "bader_charge_e": -1.66, "bader_charges_e": {"Cl1": -0.69, "Si2": 0.63, "C3": -0.63, "C5": -0.5, "C7": -0.05, "C9": -0.07, "C11": -0.53}, "work_function_eV": {"clean": 4.95, "with_it": 4.39}, "d_band_centre_of_the_bonded_atoms_when_clean_eV": 1.01, "largest_move_of_a_slab_atom_Å": 0.34, "wavenumbers_cm-1": "36i 93 114 125 166 209 229 267 292 335 361 465 584 662 726 758 767 861 888 901 956 983 1001 1025 1075 1081 1144 1211 1224 1295 1527 2935 2976 2995 3093 3114", "structure_Å": "Cl1 0.00 0.00 1.65; Si2 -0.40 -2.44 0.96; C3 0.90 -3.09 2.17; H4 0.76 -2.77 3.22; C5 0.89 -4.63 2.03; H6 0.17 -5.13 2.70; C7 2.32 -4.98 2.27; H8 2.66 -5.98 2.53; C9 3.12 -3.90 2.10; H10 4.21 -3.90 2.19; C11 2.33 -2.70 1.69; H12 2.68 -1.74 2.11; Si(s) -0.28 -0.31 -0.57; Ti(s) -0.02 -2.78 -1.43; Si(s) -2.56 -2.82 0.22; Si(s) 0.30 -5.10 0.16; Si(s) 2.38 -2.64 -0.31"}}, "run_times": ["a search for a fragment's poses with the learned potential PET-MAD (102 atoms): 1,318 s on 16 vCPUs (Intel Xeon).", "a search for a step's saddles with the learned potential PET-MAD (102 atoms): 609 s on 16 vCPUs (AMD EPYC).", "rev-vdW-DF2 search for a saddle and its ends in our DFT code, with the learned potential PET-MAD choosing the steps, 2 runs (102 atoms): 561 to 965 s each on 16 vCPUs (Intel Xeon).", "rev-vdW-DF2 relaxation of a slab in our DFT code (90 atoms): 52 s on 16 vCPUs (Intel Xeon).", "rev-vdW-DF2 single point on a slab in our DFT code, with a search for lower electronic states, 3 runs (90 to 102 atoms): 31 to 283 s each on 16 vCPUs (AMD EPYC, Intel Xeon).", "r²SCAN+rVV10 single point on a slab in our DFT code, with a search for lower electronic states, 2 runs (90 to 102 atoms): 119 to 541 s each on 16 vCPUs (AMD EPYC, Intel Xeon).", "optB88-vdW single point on a slab in our DFT code, with a search for lower electronic states, 2 runs (90 to 102 atoms): 33 to 100 s each on 16 vCPUs (AMD EPYC, Intel Xeon).", "RPBE single point on a slab in our DFT code, with a search for lower electronic states, 2 runs (90 to 102 atoms): 44 to 169 s each on 16 vCPUs (AMD EPYC, Intel Xeon).", "searches for saddles and their ends with a learned potential, and not DFT (102 atoms): 29 s on one shared H100.", "rev-vdW-DF2 force constants of an adsorbate by finite differences in our DFT code, 2 runs (102 atoms): 993 to 1,056 s each on 16 vCPUs (Intel Xeon)."]}